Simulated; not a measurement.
{"formula": "BaPd(IO3)4", "space_group": "P1", "property": "effective masses", "method": {"name": "r²SCAN without spin–orbit coupling or phonons, as the bare bands' conductivity masses, averaged over each edge's carriers at 300 K", "program": "The DFT code and BoltzTraP2 26.3.1"}, "notes": ["A carrier's mass is the harmonic mean over directions.", "The distance to the next band is the least at one k-point, among the states within 0.1 eV of the edge.", "A density-of-states mass gives the effective density of states at 300 K, and can lie under the conductivity mass where a band isn't parabolic.", "Spin–orbit coupling on its heavy atoms can change the masses markedly.", "Coordinates of k are in the reciprocal axes of the conventional cell.", "The remaining notes are on the crystal's structure and ground state.", "In our tests on compounds of Rh, Ir, Pd, Pt or Au with oxygen or a halogen, the gap in r²SCAN was typically 30 to 50% narrower than HSE06's, which may itself be too wide."], "caution": "Some of these results are doubtful; see the notes after them.", "structure": {"cell": {"a": 5.835, "b": 7.374, "c": 8.109, "alpha": 105.35, "beta": 94.36, "gamma": 112.66}, "sites": [["Ba", "1a", 0.0008, 0.0003, 0.0003], ["Pd", "1a", 0.2191, 0.9977, 0.4747], ["I", "1a", 0.3011, 0.6928, 0.6898], ["I", "1a", 0.3075, 0.6432, 0.1739], ["I", "1a", 0.6111, 0.3441, 0.848], ["I", "1a", 0.6823, 0.308, 0.3425], ["O", "1a", 0.0326, 0.3955, 0.0943], ["O", "1a", 0.0801, 0.7809, 0.5928], ["O", "1a", 0.111, 0.7894, 0.2356], ["O", "1a", 0.1692, 0.697, 0.8862], ["O", "1a", 0.2919, 0.2109, 0.7066], ["O", "1a", 0.3401, 0.2131, 0.3528], ["O", "1a", 0.424, 0.6436, 0.3865], ["O", "1a", 0.483, 0.3109, 0.0417], ["O", "1a", 0.5765, 0.9396, 0.774], ["O", "1a", 0.6306, 0.6018, 0.8781], ["O", "1a", 0.688, 0.0639, 0.2283], ["O", "1a", 0.8121, 0.3393, 0.5637]], "relaxed_in": "r²SCAN", "starting_structure": "a measured one from the Crystallography Open Database"}, "values": {"electron_mass_mₑ": 5.5, "electron_masses_by_direction_mₑ": {"at 4° from c": 2.3, "at 17° from [110]": 12, "at 13° from [1−10]": 31}, "electron_density_of_states_mass_mₑ": 8.4, "effective_density_of_conduction_states_at_300_K_per_cm3": 6.1e+20, "conduction_bottom_at": "zone-boundary point k = (0.5, 0, −0.5)", "distance_to_the_next_conduction_band_eV": 0.71, "hole_mass_mₑ": 14, "hole_masses_by_direction_mₑ": {"at 21° from the normal to the ac plane": 6.5, "at 6° from the normal to the ab plane": 29, "at 6° from a": 35}, "hole_density_of_states_mass_mₑ": 11, "effective_density_of_valence_states_at_300_K_per_cm3": 9.3e+20, "valence_top_at": "zone-boundary point k = (0, 0, 0.5)", "distance_to_the_next_valence_band_eV": 0.03}, "ground_state": {"method": "r²SCAN", "program": "dft", "energy_above_hull_meV_per_atom": 0, "magnetic_order": "none"}, "notes_on_the_results": {"on_the_method": {"known_error": "We have no test on bands as narrow as its electrons' and holes', whose masses depend strongly on the functional, and whose real carriers often hop as small polarons."}}, "run_times": {"this_property": ["r²SCAN single point with band energies, 4 runs (18 atoms, 36 k-points): from 21 s (bands at 106 k-points) to 44 s (bands at 320 k-points) on 16 vCPUs (AMD EPYC), summing to 2.4 min.", "BoltzTraP2, band interpolation and Boltzmann transport (18 atoms, 5 bands, 362 irreducible k-points): 6 s on 4 vCPUs (AMD EPYC).", "Together these used 39 vCPU-minutes."]}}